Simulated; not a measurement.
{"formula": "LaScSe3", "space_group": "Pnma", "property": "relaxed structure and formation energy", "method": {"name": "r²SCAN+rVV10", "program": "dft", "known_error": "On compounds with a large volume per atom in our tests, it missed measured formation enthalpies by 0.06 eV per atom and volumes by 1.7% on average. Its competing phases and elements may have used one too. Put on one zero, their energies agreed within 0.13 meV per atom in nine of ten, but about one magnetic run in fifty ended in another state."}, "notes": ["The hull is built from a list of measured and predicted phases of these elements, in the same method. Most of those were relaxed by a learned potential and then loosely by DFT, which in a few left the potential's cell as it was.", "In our tests the cohesive energies of 22 transition metals missed by 0.4 eV per atom on average, and a compound carries its elements' errors in proportion.", "A label such as Se1 counts that element's sites, in the structure's order.", "The formation energy is relative to double hcp La, hcp Sc (ferromagnetic in r²SCAN+rVV10, unlike the real metal; the moments lower that metal by about 40 meV per Sc atom) and trigonal Se."], "caution": "Some of these results are doubtful; see the notes after them.", "values": {"formation_energy_eV_per_atom": -2.167, "energy_above_hull_meV_per_atom": 21, "cohesive_energy_eV_per_atom": 5.48, "band_gap_eV": 0.23, "gap_is_direct": true, "least_direct_gap_eV": 0.23, "density_g_per_cm3": 5.74, "volume_Å3_per_atom": 24.32, "magnetic_order": "none", "dimensions_of_bonding": 3, "is_polar": false, "nearest_neighbours_Å": {"Sc–Se": 2.62, "La–Se": 3.1}, "neighbours": {"La": "9 Se at 3.10 to 3.41 Å", "Sc": "6 Se at 2.62 to 2.74 Å [ScSe₆ octahedron, angles 82 to 99°]", "Se1": "1 Sc at 2.62 Å and 4 La (2 at 3.16 and 2 at 3.19 Å)", "Se2": "2 Sc at 2.74 Å (97° apart) and 3 La (2 at 3.10 and 1 at 3.34 Å)", "Se3": "3 Sc (1 at 2.64 and 2 at 2.70 Å) and 2 La at 3.11 and 3.41 Å"}, "shortest_distances_of_other_pairs_Å": {"Sc–Sc": 3.7, "La–Sc": 3.84}, "lowest_mixture_of_other_formulas": [{"formula": "La3ScSe6", "space_group": "Pnnm", "share_of_atoms": 0.667, "formation_energy_eV_per_atom": -2.281, "structure_is_by_analogy": true}, {"formula": "Sc2Se3", "space_group": "Fddd", "share_of_atoms": 0.333, "formation_energy_eV_per_atom": -1.976, "structure_is_from": "the Materials Project"}], "energy_above_that_mixture_meV_per_atom": 12}, "structure": {"cell": {"a": 8.43, "b": 4.096, "c": 14.088}, "sites": [["La", "4c", 0.0862, 0.25, 0.1735], ["Sc", "4c", 0.3401, 0.25, 0.9469], ["Se", "4c", 0.19, 0.25, 0.784], ["Se", "4c", 0.3433, 0.25, 0.514], ["Se", "4c", 0.4784, 0.25, 0.1152]], "relaxed_in": "r²SCAN+rVV10", "before_relaxation": {"source": "a calculated one from the Alexandria database", "space_group": "Pnma", "cell": {"a": 8.536, "b": 4.043, "c": 14.587}, "sites": [["La", "4c", 0.1247, 0.25, 0.1899], ["Sc", "4c", 0.3257, 0.25, 0.955], ["Se", "4c", 0.1642, 0.25, 0.7951], ["Se", "4c", 0.3385, 0.25, 0.5353], ["Se", "4c", 0.4952, 0.25, 0.1127]]}}, "notes_on_the_results": {"notes": ["DFT reaches this structure both by itself and after a learned potential has taken the relaxation's first steps. No distortion of lower symmetry was looked for, except any that an order of spins or orbitals brings, so the crystal may be unstable against one.", "With a gap as narrow as this crystal's, r²SCAN+rVV10 can put the wrong valley lowest, as it does in Ge.", "Through its 9 Se, La shares faces with 4 La and 1 Sc, edges with 2 La and 4 Sc, and corners with 4 La and 5 Sc. Through its 6 Se, Sc shares a face with 1 La, edges with 4 La and 4 Sc, and corners with 5 La.", "The crystal lies 21 meV per atom above another structure of this formula, one from our own calculations in space group Pnma too but with its atoms arranged differently. That structure has a formation energy of −2.188 eV per atom and 25.6 Å³ per atom, and is listed with 20 atoms in its primitive cell. On its own mesh of k-points, that structure's gap is 1.6 eV in r²SCAN+rVV10.", "The relaxed crystal is itself among the listed phases, one from Alexandria.", "No moments survive from a start with parallel spins.", "The band gap is direct, at Γ.", "In r²SCAN+rVV10, a gap as narrow as this crystal's is often half the real one, or less."]}, "run_times": {"relaxation_and_ground_state": ["The learned potential PET-MAD, first guess at the structure, which DFT may not use (20 atoms): 20 s on 4 vCPUs (AMD EPYC).", "r²SCAN+rVV10 single point, 6 runs (20 atoms): from 10 s (30 k-points, light settings) to 75 s (84 k-points) on 4 vCPUs, summing to 3.8 min.", "r²SCAN+rVV10 single point (20 atoms, 30 k-points, spin-polarised, light settings): 14 s on 16 vCPUs (AMD EPYC).", "r²SCAN+rVV10 relaxation, 2 runs (20 atoms, 6 steps): 27 s (20 k-points) and 31 s (36 k-points) on 4 vCPUs (AMD EPYC).", "r²SCAN+rVV10 single point with band energies, 2 runs (20 atoms, 48 k-points): 13 s (bands at 4 k-points) and 32 s (bands at 84 k-points) on 16 vCPUs (AMD EPYC).", "Together these used 36 vCPU-minutes."]}}